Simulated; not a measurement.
{"formula": "Bi2InTaO7", "space_group": "Imma", "property": "band gap under pressure", "method": {"name": "r²SCAN, from cells of slightly less and more volume with the shape and atoms relaxed, at 0 K", "program": "dft", "known_error": "In our tests of r²SCAN on nine mostly stiff crystals without moments, the gap's dE/d ln V was on average 1.0 eV from the measured one and its dE/dP 7 meV per GPa, though a soft crystal's error per GPa can be many times that."}, "notes": ["The slopes leave out spin–orbit coupling, which can change them.", "The remaining notes are on the crystal's structure and ground state.", "With spin–orbit coupling a gap in r²SCAN is usually too narrow, so it needn't be nearer the real one than the gap without."], "values": {"gap_slope_with_pressure_meV_per_GPa": -6.5, "gap_slope_with_log_volume_eV": 1.04, "least_direct_gap_slope_with_log_volume_eV": 1.04, "hydrostatic_bulk_modulus_GPa": 161}, "structure": {"cell": {"a": 7.487, "b": 7.577, "c": 10.688}, "sites": [["Bi", "4a", 0, 0, 0], ["Bi", "4c", 0.25, 0.25, 0.25], ["In", "4d", 0.25, 0.25, 0.75], ["Ta", "4b", 0, 0, 0.5], ["O", "4e", 0, 0.25, 0.1296], ["O", "4e", 0, 0.25, 0.4536], ["O", "4e", 0, 0.25, 0.8493], ["O", "16j", 0.1947, 0.0258, 0.6258]], "relaxed_in": "r²SCAN", "starting_structure": "a calculated one from the Materials Project"}, "ground_state": {"method": "r²SCAN", "program": "dft", "energy_above_hull_meV_per_atom": 54, "band_gap_eV": 2.53, "band_gap_with_spin_orbit_eV": 2.15, "magnetic_order": "none"}, "notes_on_the_results": {"notes": ["With 2% less and more volume (steps of 0.02 in ln V), and the shape and atoms relaxed, the pressure changes by +3.37 and −3.06 GPa, which is a bulk modulus of 161 GPa. Each 1% of volume changes a by 0.44%, b by 0.20% and c by 0.37%.", "The r²SCAN gap changes by −22 meV when squeezed and by +20 meV when stretched, so dE/d ln V is 1.04 eV and dE/dP is −6.5 meV per GPa.", "The gap stays direct, so the least direct gap has nearly the same slope.", "The remaining notes are on the crystal's structure and ground state.", "Without spin–orbit coupling, a wide gap in r²SCAN of an oxide of Bi is typically within about 10% of the measured edge of absorption."]}, "run_times": {"this_property": ["r²SCAN relaxation in a fixed cell, 6 runs (22 atoms, 5×5×5 k-mesh): from 8 s (3 steps) to 23 s (4 steps) on 16 vCPUs, summing to 95 s.", "r²SCAN single point with band energies, 3 runs (22 atoms, 3×3×3 k-mesh, bands at 39 k-points): 8 to 15 s each on 16 vCPUs (Intel Xeon), summing to 32 s.", "Together these used 34 vCPU-minutes."]}}